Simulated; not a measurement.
{"formula": "Ba4LaMn3O12", "space_group": "R-3m", "property": "magnetic ordering temperature, exchange couplings and magnons", "method": {"name": "r²SCAN linear response, with a classical Monte Carlo", "program": "The DFT code and UppASD 6.0.2"}, "notes": ["These values belong to the calculated collinear order, which may well not be the real one, and another order would have others.", "The spins are turned slightly, with all the electrons free to relax, and the energy is mapped on E = −Σ J e·e over pairs of unit vectors, so a positive J favours parallel spins.", "The response leaves out the U with which the crystal was relaxed.", "The Curie–Weiss temperature is much rougher than an ordering temperature, and can have the wrong sign where couplings compete.", "A coupling's neighbours are the number of such pairs that an atom of its first site has, on average.", "An element's sites are numbered as they come in the structure.", "The remaining notes are on the crystal's structure and ground state.", "r²SCAN+U can choose the wrong magnetic order, or give one to a crystal that really has none."], "caution": "Some of these results are doubtful; see the notes after them.", "structure": {"cell": {"a": 5.828, "c": 29.748}, "sites": [["Ba", "6c", 0, 0, 0.131], ["Ba", "6c", 0, 0, 0.2737], ["La", "3a", 0, 0, 0], ["Mn", "3b", 0, 0, 0.5], ["Mn", "6c", 0, 0, 0.4137], ["O", "18h", 0.146, 0.854, 0.4598], ["O", "18h", 0.1553, 0.8447, 0.6166]], "relaxed_in": "r²SCAN+U (U = 1.7 eV on Mn)", "starting_structure": "a guess, made by putting other elements into another crystal's structure, and relaxing or resizing it with learned potentials"}, "values": {"curie_temperature_K": 58, "mean_field_temperature_K": 80, "curie_weiss_temperature_K": 79, "model_keeps_the_order": true, "magnon_bandwidth_meV": 26, "spin_wave_stiffness_meV_Å2": 67, "exchange_stiffness_pJ_per_m": 0.74, "mean_spins_with_what_they_induce_μB": {"Mn1": 2.75, "Mn2": 2.62}, "chief_couplings": [{"pair": "Mn1–Mn2", "distance_Å": 2.57, "neighbours": 2, "J_meV": 6.5}, {"pair": "Mn1–Mn2", "distance_Å": 6.37, "neighbours": 12, "J_meV": 0.24}, {"pair": "Mn2–Mn2", "distance_Å": 5.14, "neighbours": 1, "J_meV": -1.97}, {"pair": "Mn2–Mn2", "distance_Å": 5.83, "neighbours": 6, "J_meV": 1.32}, {"pair": "Mn2–Mn2", "distance_Å": 8.25, "neighbours": 3, "J_meV": 1.54}, {"pair": "Mn1–Mn1", "distance_Å": 5.83, "neighbours": 6, "J_meV": 1.43}]}, "ground_state": {"method": "r²SCAN+U", "program": "dft", "energy_above_hull_meV_per_atom": 45, "magnetic_order": "ferromagnetic", "kind_of_order_is_decided_in_this_method": false}, "notes_on_the_results": {"notes": ["An oxide or a halide without a gap is often a false metal, whose couplings can be far from the real crystal's.", "In this calculation it is a metal.", "All of one atom's couplings add up to: Mn1 +24.5, Mn2 +18.1 meV. The model fades them out between 12 and 24 Å, and each sum is of the faded ones, though the chief couplings are given whole.", "In the model this order is stable against every small turn, so no spiral, canting or other order lies lower.", "The magnons are from linear spin-wave theory without anisotropy. Their stiffness is the geometric mean of three principal values that run from 42 to 85 meV Å². The higher magnons would be broadened by the electrons' spin flips.", "The response is on a k-mesh of 392 points, with a smearing of 0.1 eV.", "A metal's distant couplings converge slowly. In our test on 142 metals of up to 16 atoms, by the force theorem, a k-mesh 1.5 times as fine, with the couplings faded out by 36 Å, changed the mean-field temperature by a median 1%. It changed those stiffnesses and magnon speeds that we would give as values by a median 3%, and one in ten by over 14%, and it reversed the order's stability against small turns in 9 of the metals.", "The remaining notes are on the crystal's structure and ground state.", "The magnetic order is undecided, since the lowest states are too close to rank with confidence.", "The ground state's Fermi level lies about 0.2 eV below a gap of about 2.7 eV, with 1 hole between them for every 20 atoms. A functional without exact exchange, or a high symmetry, can spread out a carrier that the real crystal traps.", "The crystal comes out as a metal with its U, which suits insulators: a U favours moments, and an order of charges or orbitals that would open a gap can be missed."]}, "run_times": {"this_property": ["r²SCAN single point (20 atoms, 50 k-points, spin-polarised, light settings): 24 s on 4 vCPUs (AMD EPYC).", "r²SCAN single point with exchange couplings (20 atoms, 392 k-points, spin-polarised): 15 min on 8 vCPUs (Intel Xeon).", "UppASD, classical Heisenberg Monte Carlo temperature scan with the model's ground state and spin waves (3 spins and 882 couplings per cell, supercells of some thousands of spins): 2.6 min on 2 vCPUs (Intel Xeon).", "Together these used 2.1 vCPU-hours."]}}